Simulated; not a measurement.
{"formula": "PdZn", "space_group": "P4/mmm", "property": "relaxed structure and formation energy", "method": {"name": "r²SCAN", "program": "dft", "known_error": "On alloys and other crystals with few anions or none in our tests, it missed measured formation enthalpies by 0.05 eV per atom and volumes by 1.5% on average. Its competing phases and elements may have used any of our builds. Put on one zero, their energies agreed within 0.13 meV per atom in nine of ten, but about one magnetic run in fifty ended in another state."}, "notes": ["The hull is built from a list of measured and predicted phases of these elements, in the same method. Most of those were relaxed by a learned potential and then loosely by DFT, which in a few left the potential's cell as it was.", "In our tests the cohesive energies of 22 transition metals missed by 0.4 eV per atom on average, and a compound carries its elements' errors in proportion.", "The states at the Fermi level are averaged over about 0.1 eV.", "The formation energy is relative to fcc Pd (ferromagnetic in r²SCAN, unlike the real metal; the moments lower that metal by about 10 meV per Pd atom) and hcp Zn.", "A real form can lie above another if it is made at high pressure or temperature. DFT can also misrank two forms, as r²SCAN puts rutile above anatase, and hcp Co above bcc."], "caution": "Some of these results are doubtful; see the notes after them.", "structure": {"cell": {"a": 3.093, "c": 2.911}, "sites": [["Pd", "1a", 0, 0, 0], ["Zn", "1d", 0.5, 0.5, 0.5]], "relaxed_in": "r²SCAN", "before_relaxation": {"source": "a calculated one from the Open Quantum Materials Database", "space_group": "Pmma", "cell": {"a": 4.447, "b": 2.908, "c": 4.462}, "sites": [["Pd", "2e", 0.25, 0, 0.2439], ["Zn", "2f", 0.25, 0.5, 0.745]]}}, "values": {"formation_energy_eV_per_atom": -0.587, "energy_above_hull_meV_per_atom": 9, "cohesive_energy_eV_per_atom": 3.37, "band_gap_eV": 0.0, "states_at_fermi_level_per_eV_per_atom": 0.29, "unenhanced_sommerfeld_coefficient_mJ_per_K2_per_mol_of_atoms": 0.68, "density_g_per_cm3": 10.24, "volume_Å3_per_atom": 13.93, "magnetic_order": "none", "dimensions_of_bonding": 3, "is_polar": false, "nearest_neighbours_Å": {"Pd–Zn": 2.63}, "neighbours": {"Pd": "8 Zn at 2.63 Å and 6 Pd (2 at 2.91 and 4 at 3.09 Å)", "Zn": "8 Pd at 2.63 Å and 6 Zn (2 at 2.91 and 4 at 3.09 Å)"}, "lowest_mixture_of_other_formulas": [{"formula": "Pd3Zn4", "space_group": "Immm", "share_of_atoms": 0.5, "formation_energy_eV_per_atom": -0.518, "structure_is_from": "Alexandria"}, {"formula": "Pd4Zn3", "space_group": "R-3", "share_of_atoms": 0.5, "formation_energy_eV_per_atom": -0.535, "structure_is_from": "Alexandria"}], "energy_above_that_mixture_meV_per_atom": -61}, "measured": ["Measured at an unlisted temperature: a = 2.899 Å and c = 3.346 Å (Monatshefte für Chemie 81, 679, 1950; COD 1538775). The relaxed volume is 1.0% smaller.", "Measured: volume 14.06 Å³/atom (diffraction)."], "notes_on_the_results": {"notes": ["DFT reaches this structure both by itself and after a learned potential has taken the relaxation's first steps. No distortion of lower symmetry was looked for, except any that an order of spins or orbitals brings, so the crystal may be unstable against one.", "The crystal's relaxation began in space group Pmma with 4 atoms in the primitive cell, and ended within 0.03 Å of the higher symmetry of space group P4/mmm.", "The crystal lies 9 meV per atom above another structure of this formula, one from the Materials Project in space group P4/mmm too, with much the same sites. That structure has a formation energy of −0.596 eV per atom and 13.9 Å³ per atom, and is listed with 2 atoms in its primitive cell. On its own mesh of k-points, that structure's gap is zero in r²SCAN.", "No lower state came from starting with parallel spins.", "The lower structure of this formula is probably the crystal itself, calculated on other k-points, so the energy above the hull may be only their error."]}, "run_times": {"relaxation_and_ground_state": ["The learned potential PET-MAD, first guess at the structure, which DFT may not use (4 atoms): 14 s on 4 vCPUs (AMD EPYC).", "r²SCAN single point, 9 runs: from 6 s (2 atoms, 320 k-points, spin-polarised) to 11 s (4 atoms, 540 k-points, spin-polarised, light settings) on 4 vCPUs (Intel Xeon), summing to 74 s.", "r²SCAN relaxation, 4 runs: from 10 s (4 atoms, 250 k-points, 5 steps) to 25 s (4 atoms, 648 k-points, 9 steps) on 4 vCPUs (Intel Xeon), summing to 72 s.", "r²SCAN relaxation (4 atoms, 3,630 k-points, 6 steps): 8 s on 16 vCPUs (AMD EPYC).", "r²SCAN single point with band energies (2 atoms, 1,458 k-points, bands at 613 k-points): 9 s on 4 vCPUs (Intel Xeon).", "Together these used 13 vCPU-minutes."]}}